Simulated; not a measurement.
{"formula": "Rh2FeSn", "space_group": "I4/mmm", "property": "magnetic moments under pressure", "method": {"name": "r²SCAN, from cells of slightly less and more volume with the shape and atoms relaxed, at 0 K", "program": "dft", "known_error": "In our tests of r²SCAN on three strongly magnetic metals, the net moment's fall with pressure was within 12% of the measured one in two of them, but three times too small in YFe₂, and in 29 crystals whose d ln m/d ln V was 1 or more, another meta-GGA found no magnetic order in half, and typically differed by a factor of two in the rest."}, "notes": ["The values leave out spin–orbit coupling.", "The remaining notes are on the crystal's structure and ground state.", "r²SCAN can give a metal moments that are too large, or that the real one lacks, and can choose the wrong order."], "caution": "The crystal's structure or ground state is in some doubt; see the notes after the results.", "values": {"log_moment_slope_with_log_volume": 0.28, "hydrostatic_bulk_modulus_GPa": 200}, "structure": {"cell": {"a": 4.134, "c": 6.99}, "sites": [["Rh", "4d", 0, 0.5, 0.25], ["Fe", "2a", 0, 0, 0], ["Sn", "2b", 0, 0, 0.5]], "relaxed_in": "r²SCAN", "starting_structure": "a calculated one from the Materials Project"}, "ground_state": {"method": "r²SCAN", "program": "dft", "energy_above_hull_meV_per_atom": 0, "magnetic_order": "ferromagnetic"}, "notes_on_the_results": {"notes": ["With 2% less and more volume (steps of 0.02 in ln V), and the shape and atoms relaxed, in the same magnetic order, the pressure changes by +4.20 and −3.80 GPa, which is a bulk modulus of 200 GPa. Each 1% of volume changes a by 0.36% and c by 0.28%.", "The integral of the spin density's size, which is 1.13 μB per atom, changes by −0.57% when squeezed and by +0.56% when stretched, so d ln m/d ln V is 0.28. The net moment changes by −0.015 and +0.014 μB per formula unit.", "The remaining notes are on the crystal's structure and ground state.", "Learned potentials relaxed some other structures of this formula and put them higher, and DFT didn't calculate them, so one may still be lower."]}, "run_times": {"this_property": ["r²SCAN relaxation in a fixed cell, 5 runs (4 atoms, 3,456 k-points, spin-polarised, 1 step): 21 to 42 s each on 16 vCPUs, summing to 2.6 min."]}}